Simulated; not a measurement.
{"fragment": "CCHCH2CH(O)CHC", "formula": "C6H5O", "face": "W(110)", "about": "Part of a network of reactions for the thermal atomic layer deposition of W on itself. The slab was cut from the crystal at rev-vdW-DF2's lattice (a = 3.172 Å), and is 6.7 Å thick, with its lowest 50% of atoms held. In rev-vdW-DF2's tests of this slab with Cl, CO and an adatom, a finer k-mesh than the energies' moved an energy of adsorption by up to 0.04 eV (2.1%), a wider cell (where the site was the same) by 0.010 eV (0.5%), and more held layers by 0.02 eV (0.8%), where the percentages are of those energies' mean size.", "method": "Plane-wave PAW DFT. rev-vdW-DF2 made the structures and vibrations, from starts that learned potentials proposed, and r²SCAN+rVV10, optB88-vdW and RPBE are single points on those structures. optB88-vdW is close kin to rev-vdW-DF2, so their agreement shows little, and RPBE has no dispersion, so it binds large fragments too weakly. A star marks what is adsorbed. Each fragment is alone in its cell on a clean face, where a film that grows is crowded and rough. Energies are electronic, with no zero-point energy unless they say so. The slab is W64, with its lowest 32 atoms held, in a cell of 1.14 nm² by 25 Å, with a dipole correction. Its k-mesh is 3×3 for structures and 3×3 for energies, which are extrapolated from a Gaussian smearing of 0.2 eV. Each energy had a search for lower electronic states. rev-vdW-DF2's also tested for a magnet, and the other methods have spin only where it found one. Free molecules and solids were relaxed in rev-vdW-DF2 too, in cells and meshes of their own, and each method has one cutoff for them and the slab. Atoms count as bonded within 1.22 times the sum of their covalent radii plus 0.1 Å, and hollows of different stacking aren't told apart. Wavenumbers are with the slab held still, so by the reduced mass the stretch of a bond to one of its atoms is too low, by up to about half where that atom is much the lighter.", "search": "The learned potential PET-MAD relaxed 112 starts, which were made by docking it at random sites. It then tried 96 changes to the lowest. Another learned potential relaxed 144 more starts. DFT relaxed 5 of the proposed structures.", "known_errors": ["Against 9 binding energies of H, O and small molecules on Ru, Rh and Ir, derived from measurements, the mean absolute error was 0.33 eV (29% of the mean size) in rev-vdW-DF2, 0.49 (43%) in r²SCAN+rVV10, 0.33 (29%) in optB88-vdW and 0.29 (25%) in RPBE. In rev-vdW-DF2, all of them were too strong. RPBE's error is mostly that of NH₃ and two alkanes, which it binds too weakly or not at all. In rev-vdW-DF2, 7 differences between them of over 0.2 eV (0.61 on average) were 25% off, and 100% had the right sign. So rev-vdW-DF2 missed our pass mark (0.2 eV and 25%, with differences under 50% off and 85% right in sign). Trends between faces are barely tested. No measured case had a halogen, a precursor or a large ligand, or was on Mo or a compound.", "A random 75 early fragments were searched again, about three times as hard and from another seed. In rev-vdW-DF2 that found a state over 0.1 eV lower (3% of a mean formation energy) in 6 of them, by at most 0.8 eV. The larger ones among them had had about 50 to 65 starts on PET-MAD, where later ones have 112."], "first_starts_that_became_something_else_on_PET-MAD": {"CCHCH2C(O)CHC* + H*": 23, "CCHCH2CHO* + CHC*": 7, "cyclo[CCCHCH(O)CH2CH]*": 4, "cyclo[CH(C)CH(CH2CHC)O]*": 1, "others": 8}, "formation_energy_eV": {"reaction": "6 CH4(g) + H2O(g) → CCHCH2CH(O)CHC* + 10.5 H2(g)", "rev-vdW-DF2": 3.48, "r²SCAN+rVV10": 3.89, "optB88-vdW": 3.54, "RPBE": 5.92, "range": "2.44 eV, 58% of their mean size (0.41 eV without RPBE)", "signs": "agree"}, "in_rev-vdW-DF2": {"bonded": "C to 3 W (×2); C to 1 W (×2); O to 2 W", "bonds_to_the_slab_Å": {"C1–W(s)": [2.01, 2.19, 2.49], "C2–W(s)": [2.34], "O9–W(s)": [2.07, 2.15], "C10–W(s)": [2.32], "C12–W(s)": [2.06, 2.18, 2.23]}, "own_bonds_Å": {"C1–C2": 1.42, "C2–C4": 1.53, "C4–C7": 1.53, "C7–O9": 1.46, "C7–C10": 1.5, "C10–C12": 1.43}, "bader_charge_e": -2.66, "bader_charges_e": {"C1": -0.94, "C2": -0.16, "C4": 0.05, "C7": 0.44, "O9": -1.09, "C10": -0.18, "C12": -0.9}, "work_function_eV": {"clean": 5.02, "with_it": 4.46}, "d_band_centre_of_the_bonded_atoms_when_clean_eV": 0.0, "largest_move_of_a_slab_atom_Å": 0.13, "wavenumbers_cm-1": "122 142 235 243 312 335 347 370 397 425 488 529 548 663 674 751 771 817 856 903 998 1063 1148 1203 1225 1251 1271 1302 1322 1351 1405 2860 2907 2962 2977 3005", "poses_and_their_eV_above_it_on_the_structures_mesh": [["C to 3 W (×2); C to 1 W (×2); O to 2 W", 0.0], ["C to 3 W (×2); C to 1 W (×2); O to 2 W", 0.02], ["C to 3 W (×2); C to 1 W (×2); O to 3 W", 0.03], ["C to 3 W (×2); C to 1 W (×2); O to 3 W", 0.35]], "structure_Å": "C1 0.00 0.00 1.41; C2 -0.69 -0.83 2.33; H3 -0.10 -1.61 2.83; C4 -1.78 -0.28 3.26; H5 -1.34 0.58 3.81; H6 -1.99 -1.05 4.02; C7 -3.14 0.17 2.74; H8 -3.64 0.69 3.58; O9 -3.05 1.19 1.70; C10 -4.06 -0.90 2.22; H11 -4.21 -1.76 2.88; C12 -5.10 -0.50 1.32; W(s) -0.92 -1.49 0.09; W(s) -1.75 1.18 0.09; W(s) 0.95 1.16 0.07; W(s) -4.50 1.21 0.11; W(s) -3.59 -1.54 0.04; W(s) -6.40 -1.44 0.04"}, "run_times": ["a search for a fragment's poses with the learned potential PET-MAD (76 atoms): 468 s on 16 vCPUs (Intel Xeon).", "relaxations with a learned potential, and not DFT (76 atoms): 34 s on one shared H100.", "rev-vdW-DF2 relaxation of a slab, 6 runs (64 to 76 atoms): 78 to 415 s each on 16 vCPUs (AMD EPYC, Intel Xeon).", "rev-vdW-DF2 single point on a slab, with a search for lower electronic states, 3 runs (64 to 76 atoms): 122 to 792 s each on 16 vCPUs (AMD EPYC, Intel Xeon).", "r²SCAN+rVV10 single point on a slab, with a search for lower electronic states, 2 runs (64 to 76 atoms): 151 to 428 s each on 16 vCPUs (AMD EPYC, Intel Xeon).", "optB88-vdW single point on a slab, with a search for lower electronic states, 2 runs (64 to 76 atoms): 45 to 93 s each on 16 vCPUs (AMD EPYC).", "RPBE single point on a slab, with a search for lower electronic states, 2 runs (64 to 76 atoms): 29 to 76 s each on 16 vCPUs (AMD EPYC).", "rev-vdW-DF2 force constants of an adsorbate by finite differences in the DFT code, 2 runs (76 atoms): 2,137 to 3,597 s each on 16 vCPUs (Intel Xeon)."]}